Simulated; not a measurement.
{"subject": "Diffusion of one Co adatom on Al(111) with Ga in a quarter of its top layer", "series": ["Adatoms on Al(111) with Ga in a quarter of its top layer, in which the adatom changes", "Co adatoms on Al(111), with a solute in a quarter of its top layer, in which the solute changes"], "substrate": "The cell has Al₆₀Ga₄ and one adatom, in 11.28 × 11.28 Å at 60°, and is 22.4 Å high. It was cut from the fcc crystal (a = 3.990 Å in r²SCAN+rVV10), with close-packed rows along x, and its lowest 32 atoms are held. The added element's arrangement is a chosen model, p(2×2), and wasn't compared with others, such as mixed, clustered or misfitted ones. The clean slab was relaxed in each semilocal method, also from one random shake, which found nothing lower by over 0.02 eV. No other reconstruction was tried, whatever the real face does.", "method": {"r²SCAN+rVV10": "Plane-wave PAW in the DFT code, with a cutoff of 510 eV (the middle of a smooth one), 3 × 3 k-points centred on Γ, Gaussian smearing of 0.15 eV extrapolated to zero, and a dipole correction. Spin is collinear, with a free moment. Each site and saddle is converged to 0.03 eV/Å on DFT's own forces, and each saddle's DFT curvature along its path is negative or nearly zero, unless a doubt says otherwise. Forces had an SCF tolerance of 1e-6 eV an atom, which is looser than the default. Each energy had the default, and the program's search for lower electronic states.", "PBEsol": "Converged in the same way at its own lattice constant (+0.6%), with a cutoff of 420 eV. r²SCAN+rVV10's points didn't give its barriers, so it had a search of its own, from those paths.", "RPBE": "Converged in the same way at its own lattice constant (+1.9%), with a cutoff of 420 eV. r²SCAN+rVV10's points didn't give its barriers, so it had a search of its own, from those paths.", "search": "The learned potential PET-OMat-S v1.0.0, corrected to this case's 64 r²SCAN+rVV10 points, proposed the structures. From 9 unlike places it found 5 sites and traced 8 paths between sites, and 4 exchanges with one surface atom, of which DFT followed the lowest if it came within about 0.6 eV of the hops. Every energy here is DFT's, but which sites a saddle joins, and the stability of each point in other directions, rest on that corrected potential.", "left_out": "The energies have no zero-point or thermal part, and no spin–orbit coupling. The cell is neutral, and the surface has no defects but those named."}, "known_errors": ["No measurement on a strained, capped, alloyed or partly covered metal was compared. Against 87 measured barriers on flat faces, mostly of metals, r²SCAN+rVV10's median error is 26% (0.08 eV), more often too high than too low, which misses our mark of 20%. Between cases that share an adatom or a substrate and differ by over 0.1 eV, it has the right order in 169 of 186 pairs, with a mean error of 47% of the mean difference. The measurements have errors too, and those of different laboratories sometimes differ severalfold. On the 67 that all three have, the median errors are 25% in r²SCAN+rVV10, 26% in PBEsol and 19% in RPBE.", "Against 26 measured adsorption energies of metal atoms, nearly all on metals, r²SCAN+rVV10's median error is 26% (0.53 eV; always guessing the measured median gives 15%), and it binds too strongly in 21. That misses our mark of 10%.", "A harder search from other starts, begun on another potential, was made for 24 random cases of this sort. It changed none of 31 barriers by over 0.03 eV, and 2 more had a value in only one of the searches. Rearranged structures are only met by chance, and it met one over 0.1 eV below the usual search's lowest in 1 of those cases. In one its lowest site was 1.6 eV (20%) higher.", "In 15 random cases on flat metals, two more layers with a finer k-mesh and more vacuum changed barriers by a mean of 0.01 eV (2% of their mean size) and at most 0.03 eV, and adsorption energies by a mean of 0.04 eV (1% or less of their mean size) and at most 0.14 eV. In 1 case the larger cell gave no barrier. In one more the two cells' lowest sites were unlike structures, 2.8 eV apart.", "In 11 random cases on flat metals, a wider cell changed barriers by a mean of 0.01 eV (3% of their mean size) and at most 0.07 eV, and adsorption energies by a mean of 0.04 eV (1% of their mean size) and at most 0.11 eV. In one more the two cells' lowest sites were unlike structures, 1.1 eV apart."], "meanings": "An adsorption energy is from the clean slab and the free atom, and is negative where the atom binds. A barrier for hopping is the highest saddle on the lowest route that was found from the adatom's lowest site to a copy of it, less that site's energy. A structure counts as rearranged, and not as a site, if an atom of the slab has left its place, or if the adatom lies over 2 Å below where it would touch the slab from above (by covalent radii). In an exchange the adatom takes a surface atom's place, and that atom becomes the adatom. Its barrier also counts from the lowest site.", "doubts": ["Some of these results are doubtful; see the notes after them."], "energies_eV": {"barrier for hopping, in the easiest direction": {"r²SCAN+rVV10": 0.154, "RPBE": 0.365}, "barrier for exchange with a surface atom": {"r²SCAN+rVV10": 0.135, "PBEsol": 0.214, "RPBE": 0.15}, "adsorption energy": {"r²SCAN+rVV10": -3.185, "PBEsol": -4.327, "RPBE": -3.216}, "energy after an exchange, from the adatom's lowest site": {"r²SCAN+rVV10": -1.85}, "adsorption energy in the rearranged structure": {"r²SCAN+rVV10": -5.035}}, "not_found": ["The barrier for hopping in the easiest direction isn't given in PBEsol, as PBEsol's lowest route runs below the site from which it starts, by 0.28 eV on the corrected potential, so the atom may be trapped on the way. That route's top lies 0.31 eV above the site."], "agreement_between_methods": ["The barrier for hopping spans 0.211 eV among these 2 methods, or 81% of their mean size.", "The adsorption energy spans 1.142 eV among these 3 methods, or 32% of their mean size.", "Of the easiest hop and exchange, exchange is lower in RPBE, while the two lie within 0.02 eV in r²SCAN+rVV10.", "They agree on the sign of each energy that more than one of them gives."], "rates_per_second": {"about": "At 25, 100, 250 and 400 °C, for crossing one copy of that saddle from the site that its barrier counts from, by transition-state theory with no tunnelling or recrossing. Every method takes r²SCAN+rVV10's prefactors, which treat the adatom alone, on a held slab, as a quantum harmonic oscillator. The prefactors haven't been checked against measurements, and an error of 0.1 eV in a barrier changes a rate 49-fold at 25 °C and 5.6-fold at 400 °C.", "hopping, in the easiest direction": {"prefactor": "3.9e12, 3.9e12, 3.8e12, 3.8e12 (from vibrations of 3.1, 5.0 and 5.6 THz at the site, and 4.5 and 5.1 THz across the saddle)", "note": "The barrier is under 3 kT from 400 °C in r²SCAN+rVV10. The motion is then no longer by separate hops, and the rate is only a scale.", "r²SCAN+rVV10": "9.7e9, 3.2e10, 1.3e11, 2.7e11", "RPBE": "2.6e6, 4.5e7, 1.2e9, 7.1e9", "fastest_over_slowest": "3.7e3, 7.1e2, 1.1e2, 38"}, "exchange with a surface atom": {"prefactor": "3.9e12, 3.9e12, 3.8e12, 3.8e12 (assumed to be that for hopping in the easiest direction, so these rates may be tenfold off or more)", "note": "The barrier is under 3 kT from 250 °C in r²SCAN+rVV10, and from 400 °C in RPBE. The motion is then no longer by separate hops, and the rate is only a scale.", "r²SCAN+rVV10": "2.0e10, 5.8e10, 1.9e11, 3.7e11", "PBEsol": "9.4e8, 5.0e9, 3.3e10, 9.6e10", "RPBE": "1.1e10, 3.6e10, 1.4e11, 2.9e11", "fastest_over_slowest": "22, 12, 5.8, 3.9"}}, "routes_in_r²SCAN+rVV10": {"barrier for hopping, in the easiest direction": "Routes of this height span the whole plane. On the corrected potential one of them has 5 moves, of 1.7, 1.2, 1.0, 1.1 and 1.2 Å, and advances by (5.6, 0.0) Å.", "barrier for exchange with a surface atom": "On the corrected potential the Ga atom that is pushed out ends 1.7 Å from where the adatom was."}, "sites_and_saddles_in_r²SCAN+rVV10": {"lowest site": {"place": "a bridge", "nearest_neighbours_A": "1 Ga at 2.31, 1 Al at 2.31, 1 Al at 2.50, 1 Al at 2.70", "height_over_the_clean_slab's_outermost_atom_A": 1.43, "most_displaced_atom_of_the_slab": "Ga, by 0.36 Å", "adatom's_Hirshfeld_moment_muB": 1.84, "cell's_moment_muB": 2.07, "change_in_the_work_function_eV": -0.08, "atoms_around_the_adatom_A": "Co 0.00 0.00 0.00; Ga -1.03 1.40 -1.52; Al 0.72 -1.61 -1.50; Al 1.86 1.02 -1.32; Al -2.04 -1.22 -1.28; Al 0.56 0.28 -3.74; Al 0.57 3.64 -1.47; Al 3.50 -1.38 -1.47; Al -3.73 1.15 -1.46"}, "saddle of the hop": {"energy_over_the_lowest_site_eV": 0.154, "place": "0.3 Å from an fcc hollow (above no atom of the second layer)", "nearest_neighbours_A": "1 Ga at 2.35, 2 Al at 2.41", "height_over_the_clean_slab's_outermost_atom_A": 1.55, "most_displaced_atom_of_the_slab": "Ga, by 0.32 Å", "adatom's_Hirshfeld_moment_muB": 1.97, "cell's_moment_muB": 2.14, "change_in_the_work_function_eV": -0.14, "adatom's_rough_share_of_the_motion_along_the_path": 0.55, "atoms_around_the_adatom_A": "Co 0.00 0.00 0.00; Ga 0.00 1.67 -1.65; Al -1.43 -1.19 -1.53; Al 1.43 -1.19 -1.53; Al -2.74 1.32 -1.52; Al 2.74 1.32 -1.52; Al 0.00 -3.64 -1.60; Al -1.40 0.54 -3.87; Al 1.40 0.54 -3.87"}, "saddle of the exchange": {"energy_over_the_lowest_site_eV": 0.135, "nearest_neighbours_A": "1 Ga at 2.23, 1 Al at 2.24, 1 Al at 2.33, 1 Al at 2.64", "height_over_the_clean_slab's_outermost_atom_A": 1.06, "most_displaced_atom_of_the_slab": "Ga, by 0.58 Å", "adatom's_Hirshfeld_moment_muB": 1.32, "cell's_moment_muB": 1.28, "change_in_the_work_function_eV": 0.03, "adatom's_rough_share_of_the_motion_along_the_path": 0.45, "atoms_around_the_adatom_A": "Co 0.00 0.00 0.00; Ga 1.44 1.24 -1.17; Al -0.64 -1.87 -1.04; Al -1.97 0.81 -0.95; Al 2.07 -1.37 -0.89; Al -0.38 0.05 -3.19; Al -0.40 3.23 -1.03; Al -3.43 -1.65 -1.10; Al 2.44 0.05 -3.41"}, "end of the exchange": {"energy_over_the_lowest_site_eV": -1.85, "nearest_neighbours_A": "1 Ga at 2.35, 2 Al at 2.35, 2 Al at 2.36, 2 Al at 2.55, 1 Al at 2.58", "height_over_the_clean_slab's_outermost_atom_A": -0.58, "most_displaced_atom_of_the_slab": "Ga, by 1.44 Å, with its neighbours 1 Co at 2.35, 2 Al at 2.58 Å", "place": "in the place of the atom that it pushed out", "adatom's_Hirshfeld_moment_muB": 0.0, "change_in_the_work_function_eV": 0.02, "atoms_around_the_adatom_A": "Co 0.00 0.00 0.00; Ga 1.39 -0.80 1.71; Al 0.61 1.31 -1.86; Al -0.83 -1.18 -1.86; Al -2.28 -0.32 0.52; Al -0.87 2.13 0.52; Al -0.49 -2.45 0.50; Al 1.88 1.65 0.50; Al 1.91 -1.10 -1.34; Al -2.19 1.27 -1.77; Al 3.76 -0.49 0.74; Al 2.31 -3.01 0.74; Al 0.67 -3.61 -1.77; Al 3.46 1.22 -1.77; Al -0.79 0.46 -4.05"}, "other site 1": {"energy_over_the_lowest_site_eV": 0.054, "place": "an hcp hollow (above an atom of the second layer)", "nearest_neighbours_A": "3 Al at 2.39", "height_over_the_clean_slab's_outermost_atom_A": 1.64, "most_displaced_atom_of_the_slab": "Al, by 0.10 Å", "adatom's_Hirshfeld_moment_muB": 1.95, "cell's_moment_muB": 2.22, "change_in_the_work_function_eV": -0.15, "atoms_around_the_adatom_A": "Co 0.00 0.00 0.00; Al 1.48 0.86 -1.66; Al -0.01 -1.72 -1.66; Al -1.49 0.86 -1.65; Ga 2.82 -1.63 -1.60; Ga -0.01 3.27 -1.61; Ga -2.84 -1.63 -1.61; Al -0.01 0.00 -3.95"}, "other site 2": {"energy_over_the_lowest_site_eV": 0.075, "place": "a bridge", "nearest_neighbours_A": "2 Al at 2.26, 1 Ga at 2.51, 1 Al at 2.57", "height_over_the_clean_slab's_outermost_atom_A": 1.37, "most_displaced_atom_of_the_slab": "Al, by 0.36 Å", "adatom's_Hirshfeld_moment_muB": 1.51, "cell's_moment_muB": 1.68, "change_in_the_work_function_eV": -0.08, "atoms_around_the_adatom_A": "Co 0.00 0.00 0.00; Al 0.98 1.43 -1.44; Al -0.75 -1.56 -1.44; Ga -1.91 1.10 -1.20; Al 1.98 -1.14 -1.17; Al -0.59 0.34 -3.66; Al -0.60 3.72 -1.40; Al -3.52 -1.34 -1.40; Ga 3.71 1.21 -1.39; Ga 0.81 -3.82 -1.39"}, "other site 3": {"energy_over_the_lowest_site_eV": 0.144, "place": "an fcc hollow (above no atom of the second layer)", "nearest_neighbours_A": "1 Al at 2.39, 1 Al at 2.40, 1 Al at 2.41", "height_over_the_clean_slab's_outermost_atom_A": 1.69, "most_displaced_atom_of_the_slab": "Al, by 0.13 Å", "adatom's_Hirshfeld_moment_muB": 1.9, "cell's_moment_muB": 2.05, "change_in_the_work_function_eV": -0.15, "atoms_around_the_adatom_A": "Co 0.00 0.00 0.00; Al -1.44 -0.85 -1.71; Al 0.10 1.72 -1.68; Al 1.54 -0.78 -1.67; Ga -2.72 1.65 -1.65; Ga 0.08 -3.20 -1.65; Ga 2.94 1.69 -1.68"}}, "in_the_other_searches": {"PBEsol": {"lowest site": {"place": "0.2 Å from a bridge", "nearest_neighbours_A": "2 Al at 2.22, 1 Al at 2.37, 1 Ga at 2.46", "size_of_the_adatom's_moment_muB": 0.0}, "saddle of the easiest hop": {"place": "an fcc hollow (above no atom of the second layer)", "nearest_neighbours_A": "2 Al at 2.24, 1 Ga at 2.27", "size_of_the_adatom's_moment_muB": 0.34}}, "RPBE": {"lowest site": {"nearest_neighbours_A": "2 Al at 2.26, 1 Al at 2.41, 1 Ga at 2.50", "size_of_the_adatom's_moment_muB": 0.33}, "saddle of the easiest hop": {"place": "an fcc hollow (above no atom of the second layer)", "nearest_neighbours_A": "1 Al at 2.29, 1 Ga at 2.32, 1 Al at 2.33", "size_of_the_adatom's_moment_muB": 0.88}}}, "clean_surface": {"work_function_eV": {"r²SCAN+rVV10": 4.16, "PBEsol": 4.11, "RPBE": 3.94}}, "free_atom": {"moment_muB": {"r²SCAN+rVV10": 3.0, "PBEsol": 3.0, "RPBE": 3.0}}, "notes_on_the_results": {"doubts": ["The search met a structure in which the atom has gone beneath the surface, or displaced or reacted with its atoms, and which is 1.85 eV lower in r²SCAN+rVV10, 2.02 eV lower in PBEsol and 1.70 eV lower in RPBE. So any barriers are those of a metastable adatom. In r²SCAN+rVV10 that structure is the exchange's end.", "The methods give the adatom unlike spins at its lowest site, with 1.8 μB in r²SCAN+rVV10, 0.0 μB in PBEsol and 0.3 μB in RPBE."]}, "run_times": ["r²SCAN+rVV10 relaxation of a bulk metal in the DFT code (1 atoms): 7 s on 8 vCPUs (AMD EPYC).", "r²SCAN+rVV10 relaxation of a clean slab (64 atoms): 85 s on 16 vCPUs (AMD EPYC).", "search for sites and paths on the learned potential PET-OMat-S v1.0.0 (65 atoms): 260 s on 8 vCPUs (Intel Xeon).", "r²SCAN+rVV10 single points that steer the search in the DFT code, 14 runs (65 atoms): 12 to 21 s each on one H100.", "search for sites and paths on the learned potential PET-OMat-S v1.0.0, corrected to the DFT points so far, 16 runs (65 atoms): 209 to 798 s each on 8 vCPUs (AMD EPYC, Intel Xeon).", "r²SCAN+rVV10 points that settle a minimum, and its search for lower states, in the DFT code, 6 runs (65 atoms): 34 to 43 s each on one H100.", "r²SCAN+rVV10 points that settle a saddle, and its search for lower states, in the DFT code, 6 runs (65 atoms): 34 to 81 s each on one H100.", "r²SCAN+rVV10 single point of a clean slab, with the search for lower states, in the DFT code (64 atoms): 17 s on one H100.", "r²SCAN+rVV10 states of a free atom in the DFT code (1 atoms): 152 s on 8 vCPUs (AMD EPYC).", "r²SCAN+rVV10 single points for the adatom's vibrations in the DFT code, 2 runs (65 atoms): 28 to 30 s each on one H100.", "PBEsol relaxation of a bulk metal in the DFT code (1 atoms): 5 s on 8 vCPUs (AMD EPYC).", "PBEsol relaxation of a clean slab, 2 runs (64 atoms): 8 to 14 s each on one H100.", "PBEsol single point of a clean slab, with the search for lower states, in the DFT code (64 atoms): 12 s on one H100.", "PBEsol states of a free atom in the DFT code (1 atoms): 26 s on 8 vCPUs (AMD EPYC).", "PBEsol points that settle a minimum, and its search for lower states, in the DFT code, 6 runs (65 atoms): 21 to 34 s each on one H100.", "PBEsol points that settle a saddle, and its search for lower states, in the DFT code, 8 runs (65 atoms): 24 to 75 s each on one H100.", "PBEsol single points that steer the search in the DFT code, 3 runs (65 atoms): 8 to 13 s each on one H100.", "RPBE relaxation of a bulk metal in the DFT code (1 atoms): 6 s on 8 vCPUs (AMD EPYC).", "RPBE relaxation of a clean slab, 2 runs (64 atoms): 10 to 15 s each on one H100.", "RPBE single point of a clean slab, with the search for lower states, in the DFT code (64 atoms): 13 s on one H100.", "RPBE states of a free atom in the DFT code (1 atoms): 30 s on 8 vCPUs (AMD EPYC).", "RPBE points that settle a minimum, and its search for lower states, in the DFT code, 6 runs (65 atoms): 22 to 33 s each on one H100.", "RPBE points that settle a saddle, and its search for lower states, in the DFT code, 11 runs (65 atoms): 26 to 54 s each on one H100.", "RPBE single points that steer the search in the DFT code, 7 runs (65 atoms): 9 to 15 s each on one H100."]}